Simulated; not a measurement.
{"formula": "TlTaOBr2Cl2", "space_group": "C2", "property": "orbital make-up of the electronic states", "method": {"name": "r²SCAN+rVV10, with Löwdin's projections of the states", "program": "our DFT code", "known_error": "In our tests on 61 crystals, our DFT code and VASP agreed within 0.05 eV on a centre and 1 point on a share nine times in ten, but another choice of orbitals often changes a share by 10 to 60% of itself, and typically moves a centre by 0.1 eV, or by 0.3 for an early metal's d and 0.7 for a metal's p."}, "notes": ["Our DFT code projects the states on free atoms' orbitals, made orthogonal by Löwdin's method, and our own script averages over energy, so counts and shares are approximate.", "A shell's centre is the mean energy of the middle 80% of its filled states, over all its element's atoms, and its marks are the means around their 10% and 90% points. Its count includes its share of the bonds, so a formally empty shell has one too.", "What a shell has below the lowest energy that is counted, as in the 2s bands of N, O and F, is left out, so its count can be short.", "Energies are from the valence-band top, and states are counted down to −12 eV, or −17 for Tl 6s. A shell may have gaps between its marks, so its centre is a mean and needn't be a level. Weight in a distant band can pull a mark far out, and the centre too.", "The shares of the highest filled and the lowest empty state are means over any states that are degenerate with them. Those within 0.3 eV can differ, since a flatter band nearby can outweigh that state.", "The rest of the states lies in shells that aren't named, such as most elements' outer s, or in no orbital, as between the atoms. Most metals' empty p shells aren't projected on, so their neighbours' counts and shares take in part of that weight.", "These states are calculated without spin–orbit coupling, which would split Br 4p, Ta 5d and Tl 6p.", "The remaining notes are on the crystal's structure and ground state.", "The gap of a halide in r²SCAN+rVV10 is typically 25 to 35% too narrow, by our tests."], "values": {"filled_shells": {"Tl 6s": {"electrons_per_atom": 1.9, "centre_eV": -3.2, "lower_mark_eV": -4.9, "upper_mark_eV": -0.4}, "Tl 6p": {"electrons_per_atom": 0.6, "centre_eV": -2.5, "lower_mark_eV": -4.4, "upper_mark_eV": -1.1}, "Ta 5d": {"electrons_per_atom": 2.6, "centre_eV": -3.58, "lower_mark_eV": -5.1, "upper_mark_eV": -1.8}, "O 2p": {"electrons_per_atom": 4.8, "centre_eV": -3.32, "lower_mark_eV": -5.6, "upper_mark_eV": -1.2}, "Br 4p": {"electrons_per_atom": 5.3, "centre_eV": -1.65, "lower_mark_eV": -3.7, "upper_mark_eV": -0.5}, "Cl 3p": {"electrons_per_atom": 5.3, "centre_eV": -2.31, "lower_mark_eV": -4.2, "upper_mark_eV": -0.9}}, "shares_within_0.3_eV_of_the_valence_band_top_percent": {"Br 4p": 55, "Tl 6s": 23, "Cl 3p": 17, "O 2p": 3, "Ta 5d": 2, "the rest": 1}, "shares_within_0.3_eV_of_the_conduction_band_bottom_percent": {"Ta 5d": 68, "Tl 6p": 16, "Cl 3p": 7, "Br 4p": 5, "Tl 6s": 1, "the rest": 3}, "shares_of_the_highest_filled_state_percent": {"Br 4p": 51, "Tl 6s": 24, "Cl 3p": 24, "O 2p": 1, "the rest": 1}, "shares_of_the_lowest_empty_state_percent": {"Ta 5d": 67, "Tl 6p": 23, "Cl 3p": 4, "Br 4p": 2, "the rest": 3}}, "structure": {"cell": {"a": 12.579, "b": 3.881, "c": 7.606, "beta": 107.85}, "sites": [["Tl", "2a", 0, 0, 0], ["Ta", "2b", 0, 0.4719, 0.5], ["O", "2b", 0, 0.9982, 0.5], ["Br", "4c", 0.1542, 0.5055, 0.8091], ["Cl", "4c", 0.136, 0.5064, 0.3412]], "relaxed_in": "r²SCAN+rVV10", "starting_structure": "a calculated one from the Open Quantum Materials Database"}, "ground_state": {"method": "r²SCAN+rVV10", "program": "our DFT code", "energy_above_hull_meV_per_atom": 0, "magnetic_order": "none"}, "run_times": {"this_property": ["Our DFT code, r²SCAN+rVV10 single point with density of states (7 atoms, 196 k-points, 1,800-point k-mesh for the density of states): 47 s on 16 vCPUs (Intel Xeon)."]}}